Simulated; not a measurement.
{"formula": "Ag2Ta2(P2O7)3", "space_group": "P6_3/m", "property": "electric field gradients and quadrupole couplings", "method": {"name": "r²SCAN", "program": "dft", "known_error": "In our tests on 74 crystals, 83 quadrupole couplings of various elements lay typically 10% from the measured ones, and within 25% four times in five, though small ones can be far off."}, "notes": ["The gradients are for atoms at rest. Vzz is the tensor's principal value of largest size. A coupling is the size of eQVzz/h, for the isotope's tabulated quadrupole moment Q (Stone, IAEA, INDC(NDS)-0833, 2021). A site's number counts its element's sites in the structure's order.", "Spin–orbit coupling is left out, which can move the gradients at and beside Ta. In our tests it moved some heavy elements' by next to nothing, and Bi's in Bi₂Se₃ by over half.", "The remaining notes are on the crystal's structure and ground state.", "r²SCAN puts Cu's and Ag's filled d levels too high, so such a compound's gap is typically 0.8 to 1.5 eV too narrow, and can close.", "With spin–orbit coupling a gap in r²SCAN is usually too narrow, so it needn't be nearer the real one than the gap without."], "caution": "The crystal's structure or ground state is in some doubt; see the notes after the results.", "structure": {"cell": {"a": 9.068, "c": 12.821}, "sites": [["Ag", "2a", 0, 0, 0.25], ["Ag", "2b", 0, 0, 0], ["Ta", "4f", "1/3", "2/3", 0.02], ["P", "12i", 0.0192, 0.365, 0.635], ["O", "6h", 0.4426, 0.398, 0.25], ["O", "12i", 0.059, 0.2266, 0.6276], ["O", "12i", 0.1376, 0.523, 0.5698], ["O", "12i", 0.1672, 0.688, 0.1075]], "relaxed_in": "r²SCAN", "starting_structure": "a guess, made by putting other elements into another crystal's structure, and relaxing or resizing it with learned potentials"}, "values": {"sites": {"Ag1": {"Vzz_1e21_V_per_m2": -2.76, "asymmetry": 0.0}, "Ag2": {"Vzz_1e21_V_per_m2": -2.25, "asymmetry": 0.0}, "Ta": {"Vzz_1e21_V_per_m2": 1.99, "asymmetry": 0.0, "isotope": "181Ta", "quadrupole_coupling_size_MHz": 152, "highest_NQR_line_MHz": 32.6}, "P": {"Vzz_1e21_V_per_m2": -5.44, "asymmetry": 0.59}, "O1": {"Vzz_1e21_V_per_m2": 13.7, "asymmetry": 0.39, "Vzz_axis": "along c", "isotope": "17O", "quadrupole_coupling_size_MHz": 8.49, "highest_NQR_line_MHz": 2.48}, "O2": {"Vzz_1e21_V_per_m2": 7.97, "asymmetry": 0.27, "Vzz_axis": "towards a neighbouring P", "isotope": "17O", "quadrupole_coupling_size_MHz": 4.94, "highest_NQR_line_MHz": 1.46}, "O3": {"Vzz_1e21_V_per_m2": 10.3, "asymmetry": 0.1, "Vzz_axis": "towards a neighbouring P", "isotope": "17O", "quadrupole_coupling_size_MHz": 6.37, "highest_NQR_line_MHz": 1.91}, "O4": {"Vzz_1e21_V_per_m2": 9.85, "asymmetry": 0.04, "Vzz_axis": "towards a neighbouring P", "isotope": "17O", "quadrupole_coupling_size_MHz": 6.1, "highest_NQR_line_MHz": 1.83}}}, "ground_state": {"method": "r²SCAN", "program": "dft", "energy_above_hull_meV_per_atom": 0, "magnetic_order": "none"}, "notes_on_the_results": {"notes": ["By Löwdin's projections, O1's p orbital along the axis of Vzz holds 1.48 electrons, and the two across it 1.81 each on average; O3's p orbital along the axis of Vzz holds 1.53 electrons, and the two across it 1.77 each on average; O4's p orbital along the axis of Vzz holds 1.54 electrons, and the two across it 1.76 each on average. These counts move charge from anions to cations, so they compare only between sites with like neighbours, and to about 0.03 electron. In our tests such counts followed large changes of a gradient, but not always those of about 10%.", "The remaining notes are on the crystal's structure and ground state.", "The ground state's band edges weren't searched for again with spin–orbit coupling, so its gap with that may be too wide."]}, "run_times": {"this_property": ["r²SCAN single point with electric field gradients (62 atoms, 48 k-points): 18 s on 16 vCPUs (AMD EPYC).", "r²SCAN single point (62 atoms, 48 k-points): 28 s on 16 vCPUs (Intel Xeon).", "Together these used 12 vCPU-minutes."]}}